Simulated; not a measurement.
{"formula": "CuMgRhO4", "space_group": "Imma", "property": "Bader charges", "method": {"name": "r²SCAN+U (U = 3 eV on Cu), with Bader's analysis of the density", "program": "our DFT code", "known_error": "In our tests on over 100 crystals, our DFT code's and VASP's mean charges of an element differed by 0.01 e in the median, and by about 0.3 e at most, in perchlorates, where our DFT code's match a calculation with all the electrons."}, "notes": ["Sites are numbered by element in the order of the structure's list, and are given only where an element's atoms differ by 0.05 e or more.", "A Bader charge is not an oxidation state: in a salt it's usually smaller, and in an alloy it also counts how the atoms share the space.", "Our own script averages the atoms' charges, and gives any maximum of the density on a bond between two like atoms of a non-metal or metalloid to those atoms.", "Electrons between the atoms, as in an electride, count as an atom's unless the density has a maximum there.", "The remaining notes are on the crystal's structure and ground state.", "r²SCAN+U can choose the wrong magnetic order, or give one to a crystal that really has none."], "caution": "The crystal's structure or ground state is in some doubt; see the notes after the results.", "structure": {"cell": {"a": 5.758, "b": 6.008, "c": 8.899}, "sites": [["Cu", "4c", 0.25, 0.25, 0.25], ["Mg", "4e", 0, 0.25, 0.6538], ["Rh", "4a", 0, 0, 0], ["O", "8h", 0, 0.031, 0.2261], ["O", "8i", 0.2236, 0.25, 0.977]], "relaxed_in": "r²SCAN+U (U = 3 eV on Cu)", "starting_structure": "a calculated one from the Alexandria database"}, "values": {"mean_charges_e": {"Cu": 1.22, "Mg": 1.75, "Rh": 1.6, "O": -1.14}, "charges_of_unlike_sites_e": {"O1": -1.18, "O2": -1.1}, "mean_basin_volumes_Å3": {"Cu": 9.2, "Mg": 5.4, "Rh": 10.8, "O": 12.9}}, "ground_state": {"method": "r²SCAN+U", "program": "our DFT code", "energy_above_hull_meV_per_atom": 71, "magnetic_order": "ferrimagnetic"}, "notes_on_the_results": {"notes": ["The remaining notes are on the crystal's structure and ground state.", "The crystal comes out as a metal with its U, which suits insulators: a U favours moments, and an order of charges or orbitals that would open a gap can be missed.", "The ground state leaves out spin–orbit coupling, which is strong on Rh, and can change or remove the moments, and with them the order and any gap."]}, "run_times": {"this_property": ["Our DFT code, r²SCAN+U single point with Bader charges (14 atoms, 576 k-points, spin-polarised): 46 s on 16 vCPUs (AMD EPYC)."]}}